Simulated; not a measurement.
{"formula": "BaTb2ZnO5", "space_group": "Pnma", "property": "lattice thermal conductivity", "of": {"temperature_K": 600}, "method": {"name": "the phonons' Boltzmann equation with three-phonon, four-phonon and isotope scattering, and wave-like tunnelling between branches, on forces from r²SCAN", "program": "Our DFT code, phono3py 4.13 and FourPhonon 1.3, with our own scripts for the force constants", "known_error": "In our test of r²SCAN near 300 K on 7 crystals with such strongly damped phonons, it was typically a factor of 1.4 from the measured value, and mostly too low."}, "notes": ["The conductivity is a mean over directions, for the perfect lattice as it is at 0 K, whether or not that survives to this temperature.", "The force constants were fitted to the forces in 40 randomly displaced supercells, with Born charges found by perturbation theory in our DFT code with r²SCAN.", "The strongest bonds set the cubic forces' share, which says little of a loosely held atom.", "The carriers' medians are weighted by the heat that each mode carries, and that of the free path needn't be the product of the other two. These medians follow whichever modes still carry the heat, so more scattering can raise them.", "Branches are counted from the lowest at each wavevector.", "The phonons' mesh has 147 wavevectors, and a listed mode's share of the heat is that of all its equivalent wavevectors together. The modes nearest Γ also stand for the longer waves that the mesh misses, so their shares, and those of the lowest frequencies, depend on the mesh.", "Tunnelling between branches is in the conductivity, and is left out of the shares of the heat and of the medians.", "The 4f levels of Tb, which scatter phonons and hold heat in a real crystal, are left out.", "An element's sites are numbered in the order in which the structure lists them.", "Wavevectors q are in the reciprocal axes of the conventional cell.", "Our tests of these vibrations against measurement had no crystal with a partly filled 4f shell in the core.", "The remaining notes are on the crystal's structure and ground state.", "Tb is calculated as trivalent, with its 4f electrons held in the core, so their moment and levels are left out. Its PAW file is pslibrary's, regenerated with an added f projector that was set by agreement with VASP.", "Tb's filled 4f level can really lie above the anions' bands, and narrow the gap greatly.", "The gap in r²SCAN is usually too narrow, unless a real 4f level lies inside it."], "caution": "Some of these results are doubtful; see the notes after them.", "structure": {"cell": {"a": 12.373, "b": 5.727, "c": 7.092}, "sites": [["Ba", "4c", 0.1, 0.25, 0.0768], ["Tb", "4c", 0.2077, 0.25, 0.6197], ["Tb", "4c", 0.4254, 0.25, 0.9], ["Zn", "4c", 0.3495, 0.25, 0.309], ["O", "4c", 0.3997, 0.25, 0.5727], ["O", "8d", 0.0657, 0.5037, 0.6665], ["O", "8d", 0.2248, 0.0022, 0.3572]], "relaxed_in": "r²SCAN", "starting_structure": "a measured one from the Crystallography Open Database"}, "values": {"conductivity_W_per_m_K": 2.1, "conductivity_by_axis_W_per_m_K": {"a": 1.9, "b": 2.4, "c": 1.9}, "isotopically_pure_conductivity_W_per_m_K": 2.1, "conductivity_in_100_nm_grains_W_per_m_K": 1.8, "conductivity_by_axis_within_one_100_nm_grain_W_per_m_K": {"a": 1.6, "b": 2.1, "c": 1.6}, "frequency_below_which_heat_is_carried_in_100_nm_grains_cm-1": {"50%": 56, "90%": 234}, "percent_of_heat_by_the_lowest_three_branches_in_100_nm_grains": 56, "lattice_thermal_diffusivity_mm2_per_s": 0.73, "isochoric_heat_capacity_MJ_per_m3_K": 2.83, "heat_carriers": {"median_free_path_nm": 18, "median_speed_km_per_s": 2.6, "median_lifetime_ps": 6.4, "percent_of_heat_capacity_that_carries_half_the_heat": 0.42}, "frequency_below_which_heat_is_carried_cm-1": {"50%": 50, "90%": 181}, "percent_of_heat_by_frequency_cm-1": {"0 to 50": 51, "50 to 100": 29, "100 to 150": 8, "150 to 200": 3, "200 to 250": 2, "250 to 300": 1, "300 to 350": 2, "over 350": 4}, "percent_of_heat_by_branch": {"1": 19, "2": 27, "3": 17, "4": 5, "5": 9, "6": 0, "7 to 108": 24}, "modes_that_carry_the_most_heat": [{"branch": 3, "at": "q = (0, 0, 1/7)", "equivalent_wavevectors": 2, "frequency_cm-1": 35, "speed_km_per_s": 5.2, "lifetime_ps": 18, "percent_of_heat": 5.5}, {"branch": 3, "at": "q = (0, 1/7, 0)", "equivalent_wavevectors": 2, "frequency_cm-1": 50, "speed_km_per_s": 5.7, "lifetime_ps": 9.2, "percent_of_heat": 4.7}, {"branch": 3, "at": "q = (0, 1/7, 1/7)", "equivalent_wavevectors": 4, "frequency_cm-1": 57, "speed_km_per_s": 4.9, "lifetime_ps": 6.3, "percent_of_heat": 3.9}, {"branch": 5, "at": "q = (1/3, 0, 1/7)", "equivalent_wavevectors": 4, "frequency_cm-1": 61, "speed_km_per_s": 4.5, "lifetime_ps": 6.6, "percent_of_heat": 3.8}, {"branch": 2, "at": "q = (1/3, 0, 0)", "equivalent_wavevectors": 2, "frequency_cm-1": 29, "speed_km_per_s": 3.0, "lifetime_ps": 19, "percent_of_heat": 3.2}, {"branch": 2, "at": "q = (0, 0, 1/7)", "equivalent_wavevectors": 2, "frequency_cm-1": 22, "speed_km_per_s": 3.2, "lifetime_ps": 27, "percent_of_heat": 3.2}, {"branch": 2, "at": "q = (1/3, 0, 1/7)", "equivalent_wavevectors": 4, "frequency_cm-1": 32, "speed_km_per_s": 2.8, "lifetime_ps": 14, "percent_of_heat": 3.1}, {"branch": 2, "at": "q = (1/3, 1/7, 1/7)", "equivalent_wavevectors": 8, "frequency_cm-1": 45, "speed_km_per_s": 2.9, "lifetime_ps": 7.3, "percent_of_heat": 3.0}], "heat_capacity_weighted_anharmonic_linewidth_percent_of_frequency": 6.9, "cubic_forces_at_classical_thermal_displacements_percent_of_harmonic": 21, "four_phonon_percent_of_heat_carrying_phonons_scattering": 14, "tunnelling_percent_of_conductivity": 34}, "ground_state": {"method": "r²SCAN", "program": "our DFT code", "energy_above_hull_meV_per_atom": 0, "magnetic_order_without_4f_moments": "none"}, "notes_on_the_results": {"notes": ["The conductivity would be 11% higher without four-phonon scattering, and unchanged in the relaxation-time approximation.", "Our own correction for the longest sound waves, which phono3py's mesh samples poorly, gives 13% of the conductivity.", "The grains' walls are taken to scatter every phonon. The conductivity in grains includes 0.70 W/(m K) of tunnelling, which was calculated again with the walls' scattering added to the modes' widths. The values by axis within one grain include tunnelling.", "Tunnelling isn't calculated again for the mean values without four-phonon scattering and with one isotope of each element, but is held at 0.70 W/(m K).", "By the fitted force constants, the lowest optical mode at Γ is 54 cm⁻¹, moving the atoms mostly along b, with 51% of its kinetic energy on Tb (43% on Tb1), 20% on O (16% on O3) and 20% on Ba; and the lowest mode of the waves that double the cell, at q = (1/2, 0, 0), is 29 cm⁻¹, moving the atoms mostly along b, with 54% of its kinetic energy on Tb (28% on Tb1 and 25% on Tb2), 22% on Ba, 14% on O and 10% on Zn. Under 40 cm⁻¹ the fit can be off by tens of cm⁻¹, and can hide a weak instability. A mode can be low because its atoms are heavy, so these shares needn't show which atom is held most loosely.", "At 600 K its phonons are strongly damped. Heat then also shifts their frequencies, which is left out, and can change the value by a third or more.", "A separate calculation of its harmonic spectrum, by frozen waves, found no imaginary mode at its own wavevectors."]}, "run_times": {"this_property": ["Drawing of randomly displaced supercells: 3 s on 4 vCPUs (Intel Xeon).", "Our DFT code, r²SCAN single point, 44 runs: from 11 s (108 atoms, 2 k-points) to 75 s (180 atoms, 6 k-points) on 16 vCPUs (AMD EPYC), summing to 18 min.", "Our DFT code, r²SCAN DFPT permittivity and Born charges with their ground state (36 atoms, 16 k-points, 72-point k-mesh for the field's response in a reduced basis): 8.3 min on 16 vCPUs (AMD EPYC).", "phono3py and FourPhonon, phonon Boltzmann transport with three-phonon scattering and randomly sampled four-phonon processes, after a fit of force constants to given forces (36 atoms, 147 three-phonon q-points): 7.0 min on 16 vCPUs (Intel Xeon).", "Together these used 8.9 vCPU-hours."]}}